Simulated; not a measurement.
{"formula": "SrPdSn3", "space_group": "I4mm", "property": "surface energy and work function", "of": {"face": "(1 1 2)", "terminations": ["Pd, with SrSn2 at 0.86 Å beneath it as cut", "Sn, with SrSn2 at 0.50 Å beneath it as cut"]}, "method": {"name": "r²SCAN on a slab", "program": "dft", "known_error": "In our r²SCAN tests, work functions were 0.2 eV too low on average and up to 0.7 (37 faces of 16 crystals), and five elements' mean surface energies within 21% of measurement; compounds' are untested."}, "notes": ["The surface stress is rough: in our test on one face of a metal, it went from 0.8 to 1.9 N/m with the mesh and the thickness.", "The cut breaks 13.3 Sr–Sn (3.55 to 3.72 Å), 8.9 Sn–Sn (3.05 to 3.42 Å), 4.4 Pd–Sn (2.68 Å) and 4.4 Sr–Pd (3.79 Å) bonds per nm², for the two new faces together.", "The slab's two sides differ, so its energy and stress are their means, and any pair of numbers is in the order of the terminations.", "The slab is bare and stoichiometric. A learned potential (PET-OMat) chose its cut and starting positions, from which r²SCAN relaxed it, with its middle held. A reconstruction may have been missed, and no other thickness was tried.", "The values leave out spin–orbit coupling."], "values": {"mean_surface_energy_J_per_m2": 0.6, "work_function_eV": [3.83, 3.9], "mean_tensile_surface_stress_averaged_over_directions_N_per_m": 0.9, "outer_atoms_move_out_from_slab_middle_A": [{"Pd": -0.66}, {"Sn": -0.05}]}, "structure": {"cell": {"a": 4.831, "c": 11.286}, "sites": [["Sr", "2a", 0, 0, 0], ["Pd", "2a", 0, 0, 0.3535], ["Sn", "2a", 0, 0, 0.585], ["Sn", "4b", 0, 0.5, 0.2498]], "relaxed_in": "r²SCAN", "starting_structure": "a measured one from the Crystallography Open Database", "slab": {"atoms": 25, "thickness_A": 14.6, "surface_cell": {"a": 6.6, "b": 6.83, "gamma": 90.0}}}, "ground_state": {"method": "r²SCAN", "program": "dft", "energy_above_hull_meV_per_atom": 0, "magnetic_order": "none"}, "run_times": {"this_property": ["The learned potential PET-OMat, first guess at the structure, which DFT may not use (5 atoms): 8 s on 4 vCPUs (AMD EPYC).", "The learned potential PET-OMat, screening and relaxations of candidate slabs, 3 runs (at most 112 atoms): from 29 s (1 face) to 99 s (12 faces) on 16 vCPUs, summing to 2.7 min.", "r²SCAN relaxation in a fixed cell, 5 runs (cell with vacuum): from 30 s (15 atoms, 64 k-points, 6 steps) to 2.2 min (40 atoms, 24 k-points, 5 steps) on 16 vCPUs (AMD EPYC), summing to 6.8 min.", "r²SCAN single point, 7 runs: from 20 s (15 atoms, 144 k-points, cell with vacuum) to 3.2 min (40 atoms, 54 k-points, cell with vacuum) on 16 vCPUs (AMD EPYC), summing to 11 min.", "r²SCAN single point, 3 runs (5 atoms): from 40 s (12×12×12 k-mesh) to 2.9 min (1,656 k-points) on 4 vCPUs (AMD EPYC), summing to 5.7 min.", "Together these used 5.8 vCPU-hours.", "These runs were for 5 cuts of its faces together."]}}